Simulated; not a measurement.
{"formula": "Nd2WO6", "space_group": "P2_12_12_1", "property": "band gap", "method": {"name": "HSE06, without phonons or spin–orbit coupling, but for the values that name the coupling", "program": "our DFT code"}, "notes": ["Real 4f levels can lie within the gap, and absorb light below it.", "Coordinates of k are in the reciprocal axes of the conventional cell.", "The remaining notes are on the crystal's structure and ground state.", "Nd is calculated as trivalent, with its 4f electrons held in the core, so their moment and levels are left out. Its PAW file is pslibrary's, regenerated with an added f projector that was set by agreement with VASP.", "The ground state's values with spin–orbit coupling are our DFT code's without it, plus the changes that VASP finds in r²SCAN, since our DFT code can't add it with our PAW files that hold 4f electrons in the core."], "structure": {"cell": {"a": 5.394, "b": 9.315, "c": 10.202}, "sites": [["Nd", "4a", 0.0253, 0.104, 0.4626], ["Nd", "4a", 0.0301, 0.2191, 0.8693], ["W", "4a", 0.0423, 0.4957, 0.3513], ["O", "4a", 0.066, 0.8505, 0.0244], ["O", "4a", 0.1708, 0.9504, 0.2848], ["O", "4a", 0.1842, 0.636, 0.241], ["O", "4a", 0.1939, 0.6355, 0.8219], ["O", "4a", 0.2195, 0.1098, 0.0642], ["O", "4a", 0.2476, 0.4102, 0.9897]], "relaxed_in": "r²SCAN", "starting_structure": "a calculated one from the Materials Project"}, "values": {"band_gap_eV": 4.89, "gap_type": "direct", "valence_top_at": "zone-boundary point k = (0, 0.5, 0.5)", "conduction_bottom_at": "zone-boundary point k = (0, 0.5, 0.5)", "least_direct_gap_eV": 4.89, "band_gap_with_spin_orbit_eV": 4.8, "least_direct_gap_with_spin_orbit_eV": 4.8}, "ground_state": {"method": "r²SCAN", "program": "our DFT code", "energy_above_hull_meV_per_atom": 0, "band_gap_eV": 3.8, "band_gap_with_spin_orbit_eV": 3.71, "magnetic_order_without_4f_moments": "none"}, "notes_on_the_results": {"notes": ["The conduction bands are as low at a point near k = (0, 0.17, 0), to within 0.01 eV.", "The gap with spin–orbit coupling is HSE06's, less the 0.09 eV that the coupling takes from the gap in VASP's r²SCAN on this structure. That is only an estimate. The least direct gap with it is estimated in the same way. The coupling can't be added in our DFT code, since our PAW files with 4f electrons in the core are only scalar-relativistic."], "on_the_method": {"known_error": "In our tests on 35 oxides of early transition metals to which it gave over 4 eV, HSE06's gap was always wider than the measured one, mostly an edge of absorption, by 1.0 eV on average."}}, "run_times": {"this_property": ["Our DFT code, HSE06 single point with band energies (36 atoms, 12 k-points, bands at 6 k-points): 8.4 min on 16 vCPUs (AMD EPYC)."]}}